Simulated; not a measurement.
{"formula": "CsNa2LiH4", "space_group": "Cmcm", "property": "orbital make-up of the electronic states", "method": {"name": "r²SCAN, with Löwdin's projections of the states", "program": "our DFT code", "known_error": "In our tests on 61 crystals, our DFT code and VASP agreed within 0.05 eV on a centre and 1 point on a share nine times in ten, but another choice of orbitals often changes a share by 10 to 60% of itself, and typically moves a centre by 0.1 eV, or by 0.3 for an early metal's d and 0.7 for a metal's p."}, "notes": ["Our DFT code projects the states on free atoms' orbitals, made orthogonal by Löwdin's method, and our own script averages over energy, so counts and shares are approximate.", "A shell's centre is the mean energy of the middle 80% of its filled states, over all its element's atoms, and its marks are the means around their 10% and 90% points. Its count includes its share of the bonds, so a formally empty shell has one too.", "Energies are from the valence-band top, and states are counted down to −12 eV, or −17 for Cs 5p. A shell may have gaps between its marks, so its centre is a mean and needn't be a level. Weight in a distant band can pull a mark far out, and the centre too.", "The shares of the highest filled and the lowest empty state are means over any states that are degenerate with them. Those within 0.3 eV can differ, since a flatter band nearby can outweigh that state.", "The empty d shell of Cs isn't projected on, so the other atoms' shares take in part of that weight.", "These states are calculated without spin–orbit coupling, which would split Cs 5p.", "The remaining notes are on the crystal's structure and ground state.", "The gap in r²SCAN is typically 20 to 30% too narrow, by our tests."], "caution": "Some of these results are doubtful; see the notes after them.", "structure": {"cell": {"a": 3.624, "b": 12.467, "c": 11.895}, "sites": [["Cs", "4c", 0, 0.0972, 0.25], ["Na", "8f", 0, 0.3618, 0.0457], ["Li", "4c", 0, 0.8257, 0.25], ["H", "4a", 0, 0, 0], ["H", "4c", 0, 0.3914, 0.25], ["H", "8f", 0, 0.2513, 0.6154]], "relaxed_in": "r²SCAN", "starting_structure": "a calculated one from the Alexandria database"}, "values": {"filled_shells": {"Cs 5p": {"electrons_per_atom": 6.0, "centre_eV": -8.02, "lower_mark_eV": -8.7, "upper_mark_eV": -7.4}, "H 1s": {"electrons_per_atom": 1.6, "centre_eV": -0.98, "lower_mark_eV": -2.1, "upper_mark_eV": -0.3}}, "shares_within_0.3_eV_of_the_valence_band_top_percent": {"H 1s": 92, "the rest": 8}, "shares_within_0.3_eV_of_the_conduction_band_bottom_percent": {"H 1s": 5, "the rest": 95}, "shares_of_the_highest_filled_state_percent": {"H 1s": 91, "the rest": 9}, "shares_of_the_lowest_empty_state_percent": {"H 1s": 5, "the rest": 95}}, "ground_state": {"method": "r²SCAN", "program": "our DFT code", "energy_above_hull_meV_per_atom": 36, "magnetic_order": "none"}, "notes_on_the_results": {"notes": ["The highest energy at which Cs 5p holds most of the states is −7.07 eV, and the next band begins 3.85 eV above that.", "The rest of the states lies in shells that aren't named, such as most elements' outer s, or in no orbital, as between the atoms. At the conduction-band bottom it is so large that the named shells are a poor description. Most metals' empty p shells aren't projected on, so their neighbours' counts and shares take in part of that weight."]}, "run_times": {"this_property": ["Our DFT code, r²SCAN single point with density of states (16 atoms, 147 k-points, 1,280-point k-mesh for the density of states): 10 s on 16 vCPUs (AMD EPYC)."]}}